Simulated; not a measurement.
{"formula": "SrNbF6", "space_group": "R-3m", "property": "electric field gradients and quadrupole couplings", "method": {"name": "r²SCAN", "program": "dft", "known_error": "In our tests on 74 crystals, none a known magnet or with a U, 83 quadrupole couplings lay typically 10% from the measured ones, but small ones can be far off, and in four salts with nearly degenerate d orbitals Fe's Mössbauer splittings were mostly 1.6 to 3 times too large."}, "notes": ["The gradients are for atoms at rest. Vzz is the tensor's principal value of largest size. A coupling is the size of eQVzz/h, for the isotope's tabulated quadrupole moment Q (Stone, IAEA, INDC(NDS)-0833, 2021).", "The gradients are those of the magnetic state, whose order, uneven filling of the orbitals or slight distortion can give a site a gradient or an asymmetry that the structure's symmetry forbids. Where it makes a site's atoms differ, the largest is given. An NQR line leaves out the hyperfine field of that order, which would split it.", "The remaining notes are on the crystal's structure and ground state.", "r²SCAN can choose the wrong magnetic order, or give one to a crystal that really has none."], "caution": "The crystal's structure or ground state is in some doubt; see the notes after the results.", "values": {"sites": {"Sr": {"Vzz_1e21_V_per_m2": 0.58, "asymmetry": 0.0, "isotope": "87Sr", "quadrupole_coupling_size_MHz": 4.28, "highest_NQR_line_MHz": 0.713}, "Nb": {"Vzz_1e21_V_per_m2": -13.7, "asymmetry": 0.0, "Vzz_axis": "along c", "isotope": "93Nb", "quadrupole_coupling_size_MHz": 106, "highest_NQR_line_MHz": 17.6}, "F": {"Vzz_1e21_V_per_m2": 5.8, "asymmetry": 0.47}}}, "structure": {"cell": {"a": 6.337, "c": 14.621}, "sites": [["Sr", "3a", 0, 0, 0], ["Nb", "3b", 0, 0, 0.5], ["F", "18h", 0.1524, 0.8476, 0.5728]], "relaxed_in": "r²SCAN", "starting_structure": "a calculated one from the Open Quantum Materials Database"}, "ground_state": {"method": "r²SCAN", "program": "dft", "energy_above_hull_meV_per_atom": 62, "magnetic_order": "ferromagnetic", "kind_of_order_is_decided_in_this_method": false}, "notes_on_the_results": {"notes": ["By Löwdin's projections, Nb's d orbitals hold 2.85 electrons, and dxy + dx²−y² − (dxz + dyz)/2 − dz² is −0.66, with z along the axis of Vzz. These counts move charge from anions to cations, so they compare only between sites with like neighbours, and to about 0.03 electron. A positive imbalance makes Vzz more positive, but uneven p orbitals, which aren't counted, often outweigh it.", "The remaining notes are on the crystal's structure and ground state.", "The crystal's relaxation began in space group Fm-3m with 8 atoms in the primitive cell, and didn't keep that symmetry.", "The magnetic order is undecided, since the lowest states are too close to rank with confidence.", "The gap depends on the order: in r²SCAN and on the same k-points, another state, with opposed spins and no net moment, has a gap that is 0.07 eV wider.", "Without a U, the gap in r²SCAN of a compound with moments on an open d shell can be several times too narrow."]}, "run_times": {"this_property": ["r²SCAN single point with electric field gradients (8 atoms, 6×6×6 k-mesh, spin-polarised): 35 s on 4 vCPUs (Intel Xeon).", "r²SCAN single point (8 atoms, 6×6×6 k-mesh, spin-polarised): 39 s on 4 vCPUs (Intel Xeon).", "Together these used 4.9 vCPU-minutes."]}}